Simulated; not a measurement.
{"material": "Ag(001) on VC(001) (rock salt structure)", "family": "metal films on conducting carbides and nitrides", "design": {"metal": "Ag(001)", "substrate": "VC(001)"}, "interface": "Ag(001) on VC(001) (rock salt structure)", "metal_structure": "fcc", "model": "A clean film on a clean face, at 0 K. It is strained to a common cell with at least six of its atoms to a layer, and never to a smaller one or a multiple of that, even where the two lattices match, so it usually meets the face at many different sites. The work of adhesion is the work to part them, or twice the metal's surface energy if that is less. The contact angle follows from it by the Young–Dupré equation.", "method": "r²SCAN+rVV10 with PAW at 450 eV, in the DFT code. The learned potential PET-MAD searched for the face's reconstruction and the film's placing, and DFT relaxed the lowest that it found, with the ceramic's lower half held and the film's outer layers rigid. There is no dipole correction. Each material's crystal and surface energy, and an insulator's band edges, were calculated once beforehand, and aren't among this design's timed runs.", "check_against_measurements": {"summary": "The work of adhesion was compared with published wetting, mostly read at second hand (Samsonov 1980, Xiao 1996, Nicholas 1998, Frage 2002, and others). Nearly all is of liquid drops, whose works were divided by 0.78, the median ratio of the liquids' measured tensions to the calculated surface energies. Only six pairs on these crystals were scored, too few for a verdict. Changes between Ag, Cu, Co and Ni on TiN were 0.89 J/m² off, against 1.68 for predicting none. The one change of substrate was 2.7 J/m² off, against a single doubtful angle for Co on ZrN, so the least change is supported only for a change of metal. On TiN and TiC, Ag, Cu, Co and Sn came out 0.5 to 1.2 J/m² too high. Pairs that reacted in the laboratory or were disputed were left out, though some are allowed here, such as Co on TiC. The angle was not scored, and the height is unchecked. Those six are all on the rock salt structure. Two that were found later, Cu on Mo₂C and Ag on Ti₂SnC, were missed by 0.1 and 0.2 J/m². The second was calculated to wet fully, so its value is just twice silver's surface energy. The other structures are unchecked, as are films of Sb, Bi and compounds.", "properties": {"work of adhesion": {"bar": "missed, with an error in a change of 1.30 J/m² where at most 0.45 was allowed, on 4 independent changes where 8 were needed", "least_change_taken_as_resolved": "1.5 J/m²"}}}, "known_limit": "The work to part is the strained film's, while the metal's surface energy is the unstrained one. The contact angle, the cap on the work of adhesion and any interface energy therefore mix the two, and may be biased where the strain changes the film's area by over 5%, as it does in this cell. The size of that bias wasn't calculated.", "work_of_adhesion_J_per_m2": 1.67, "work_to_part_J_per_m2": 1.67, "work_to_part_before_sides_relax_J_per_m2": 1.75, "work_to_part_by_PET_MAD_J_per_m2": 1.09, "contact_angle_degrees": 73, "metal_surface_energy_J_per_m2": 1.29, "ceramic_surface_energy_mean_of_both_faces_J_per_m2": 1.71, "first_layer_above_highest_ceramic_atom_angstrom": 2.36, "first_layer_to_nearest_ceramic_atom": {"Ag–C": {"least_angstrom": 2.29, "mean_angstrom": 2.57}, "Ag–V": {"least_angstrom": 2.78, "mean_angstrom": 2.89}}, "area_angstrom2": 77.1, "film_principal_strains": [-0.0367, -0.0367], "angle_as_laid_between_film_shortest_in_plane_bond_and_face_shortest_repeat_degrees": 18.4, "k_mesh": [3, 3, 1], "structure_relaxed_by_PET_MAD": {"cell_angstrom": [[8.779, 0.0, 0.0], [0.0, 8.779, 0.0], [0.0, 0.0, 26.096]], "elements": ["C", "C", "C", "C", "C", "C", "C", "C", "C", "V", "V", "V", "V", "V", "V", "V", "V", "V", "C", "C", "C", "C", "C", "C", "C", "C", "C", "V", "V", "V", "V", "V", "V", "V", "V", "V", "C", "C", "C", "C", "C", "C", "C", "C", "C", "V", "V", "V", "V", "V", "V", "V", "V", "V", "C", "C", "C", "C", "C", "C", "C", "C", "C", "V", "V", "V", "V", "V", "V", "V", "V", "V", "Ag", "Ag", "Ag", "Ag", "Ag", "Ag", "Ag", "Ag", "Ag", "Ag", "Ag", "Ag", "Ag", "Ag", "Ag", "Ag", "Ag", "Ag", "Ag", "Ag", "Ag", "Ag", "Ag", "Ag", "Ag", "Ag", "Ag", "Ag", "Ag", "Ag", "Ag", "Ag", "Ag", "Ag", "Ag", "Ag", "Ag", "Ag", "Ag", "Ag"], "positions_angstrom": [[1.462, 1.463, 5.5], [1.462, 4.389, 5.5], [1.462, 7.315, 5.5], [4.389, 1.463, 5.5], [4.389, 4.389, 5.5], [4.389, 7.315, 5.5], [7.315, 1.463, 5.5], [7.315, 4.389, 5.5], [7.315, 7.315, 5.5], [8.778, 8.778, 5.676], [8.778, 2.926, 5.676], [8.778, 5.852, 5.676], [2.926, 8.778, 5.676], [2.926, 2.926, 5.676], [2.926, 5.852, 5.676], [5.852, 8.778, 5.676], [5.852, 2.926, 5.676], [5.852, 5.852, 5.676], [0.0, 0.0, 7.616], [0.0, 2.926, 7.616], [0.0, 5.852, 7.616], [2.926, 0.0, 7.616], [2.926, 2.926, 7.616], [2.926, 5.852, 7.616], [5.852, 0.0, 7.616], [5.852, 2.926, 7.616], [5.852, 5.852, 7.616], [1.463, 1.463, 7.616], [1.463, 4.389, 7.616], [1.463, 7.316, 7.616], [4.389, 1.463, 7.616], [4.389, 4.389, 7.616], [4.389, 7.316, 7.616], [7.316, 1.463, 7.616], [7.316, 4.389, 7.616], [7.316, 7.316, 7.616], [1.464, 1.455, 9.675], [1.471, 4.384, 9.687], [1.46, 7.306, 9.688], [4.388, 1.467, 9.674], [4.393, 4.395, 9.686], [4.382, 7.317, 9.687], [7.315, 1.46, 9.68], [7.322, 4.388, 9.674], [7.31, 7.312, 9.674], [-0.001, -0.013, 9.647], [0.012, 2.926, 9.646], [0.005, 5.847, 9.655], [2.919, -0.004, 9.656], [2.931, 2.931, 9.654], [2.926, 5.852, 9.675], [5.838, 0.0, 9.646], [5.85, 2.94, 9.645], [5.847, 5.859, 9.655], [8.759, 8.765, 11.834], [8.789, 2.905, 11.83], [8.775, 5.835, 11.847], [2.911, 8.783, 11.848], [2.941, 2.921, 11.849], [2.927, 5.851, 11.841], [5.839, 8.797, 11.83], [5.871, 2.937, 11.827], [5.857, 5.866, 11.849], [1.451, 1.434, 11.613], [1.483, 4.349, 11.639], [1.428, 7.293, 11.64], [4.395, 1.491, 11.61], [4.428, 4.408, 11.637], [4.371, 7.351, 11.638], [7.312, 1.462, 11.618], [7.343, 4.378, 11.611], [7.288, 7.322, 11.612], [11.726, 5.86, 14.11], [8.876, 5.173, 14.12], [6.275, 3.934, 14.203], [12.455, 3.02, 14.128], [11.033, 8.715, 14.122], [8.406, 7.846, 14.177], [5.792, 6.59, 14.128], [9.792, 2.558, 14.194], [7.352, 10.285, 14.457], [13.702, 9.203, 14.184], [13.464, 4.98, 16.321], [10.838, 4.149, 16.317], [8.199, 3.304, 16.423], [5.539, 2.338, 16.424], [12.638, 7.608, 16.31], [10.004, 6.78, 16.305], [7.346, 5.884, 16.372], [11.738, 10.264, 16.372], [9.159, 9.42, 16.418], [6.501, 8.462, 16.418], [11.739, 5.88, 18.559], [9.106, 5.002, 18.559], [6.472, 4.124, 18.559], [12.617, 3.247, 18.559], [10.862, 8.514, 18.559], [8.228, 7.636, 18.559], [5.594, 6.758, 18.559], [9.984, 2.369, 18.559], [7.35, 10.27, 18.559], [13.495, 9.392, 18.559], [13.495, 5.002, 20.596], [10.862, 4.124, 20.596], [8.228, 3.246, 20.596], [5.594, 2.369, 20.596], [12.617, 7.636, 20.596], [9.984, 6.758, 20.596], [7.35, 5.88, 20.596], [11.74, 10.269, 20.596], [9.106, 9.392, 20.596], [6.472, 8.514, 20.596]]}, "structure_relaxed_by_DFT": {"cell_angstrom": [[8.779, 0.0, 0.0], [0.0, 8.779, 0.0], [0.0, 0.0, 26.096]], "elements": ["C", "C", "C", "C", "C", "C", "C", "C", "C", "V", "V", "V", "V", "V", "V", "V", "V", "V", "C", "C", "C", "C", "C", "C", "C", "C", "C", "V", "V", "V", "V", "V", "V", "V", "V", "V", "C", "C", "C", "C", "C", "C", "C", "C", "C", "V", "V", "V", "V", "V", "V", "V", "V", "V", "C", "C", "C", "C", "C", "C", "C", "C", "C", "V", "V", "V", "V", "V", "V", "V", "V", "V", "Ag", "Ag", "Ag", "Ag", "Ag", "Ag", "Ag", "Ag", "Ag", "Ag", "Ag", "Ag", "Ag", "Ag", "Ag", "Ag", "Ag", "Ag", "Ag", "Ag", "Ag", "Ag", "Ag", "Ag", "Ag", "Ag", "Ag", "Ag", "Ag", "Ag", "Ag", "Ag", "Ag", "Ag", "Ag", "Ag", "Ag", "Ag", "Ag", "Ag"], "positions_angstrom": [[1.462, 1.463, 5.5], [1.462, 4.389, 5.5], [1.462, 7.315, 5.5], [4.389, 1.463, 5.5], [4.389, 4.389, 5.5], [4.389, 7.315, 5.5], [7.315, 1.463, 5.5], [7.315, 4.389, 5.5], [7.315, 7.315, 5.5], [8.778, 8.778, 5.676], [8.778, 2.926, 5.676], [8.778, 5.852, 5.676], [2.926, 8.778, 5.676], [2.926, 2.926, 5.676], [2.926, 5.852, 5.676], [5.852, 8.778, 5.676], [5.852, 2.926, 5.676], [5.852, 5.852, 5.676], [0.0, 0.0, 7.616], [0.0, 2.926, 7.616], [0.0, 5.852, 7.616], [2.926, 0.0, 7.616], [2.926, 2.926, 7.616], [2.926, 5.852, 7.616], [5.852, 0.0, 7.616], [5.852, 2.926, 7.616], [5.852, 5.852, 7.616], [1.463, 1.463, 7.616], [1.463, 4.389, 7.616], [1.463, 7.316, 7.616], [4.389, 1.463, 7.616], [4.389, 4.389, 7.616], [4.389, 7.316, 7.616], [7.316, 1.463, 7.616], [7.316, 4.389, 7.616], [7.316, 7.316, 7.616], [1.463, 1.459, 9.697], [1.468, 4.386, 9.708], [1.46, 7.312, 9.708], [4.389, 1.468, 9.696], [4.394, 4.394, 9.707], [4.386, 7.319, 9.708], [7.315, 1.463, 9.696], [7.32, 4.39, 9.696], [7.312, 7.315, 9.697], [-0.004, -0.003, 9.632], [0.003, 2.923, 9.632], [-0.0, 5.85, 9.632], [2.923, 0.0, 9.632], [2.929, 2.926, 9.632], [2.927, 5.853, 9.636], [5.85, 0.003, 9.632], [5.856, 2.93, 9.632], [5.854, 5.856, 9.632], [8.764, 8.767, 11.801], [8.79, 2.912, 11.798], [8.777, 5.84, 11.808], [2.914, 8.782, 11.807], [2.938, 2.924, 11.809], [2.927, 5.853, 11.798], [5.841, 8.794, 11.799], [5.867, 2.938, 11.797], [5.856, 5.864, 11.81], [1.456, 1.442, 11.621], [1.482, 4.362, 11.64], [1.437, 7.299, 11.641], [4.393, 1.487, 11.62], [4.418, 4.407, 11.64], [4.374, 7.344, 11.641], [7.314, 1.463, 11.623], [7.339, 4.383, 11.62], [7.294, 7.32, 11.621], [11.727, 5.864, 14.088], [8.918, 5.139, 14.117], [6.306, 3.956, 14.192], [12.476, 3.062, 14.123], [11.001, 8.676, 14.115], [8.374, 7.807, 14.174], [5.753, 6.614, 14.121], [9.815, 2.521, 14.184], [7.348, 10.275, 14.401], [13.666, 9.231, 14.182], [13.456, 4.968, 16.293], [10.825, 4.15, 16.291], [8.191, 3.292, 16.381], [5.542, 2.332, 16.382], [12.642, 7.6, 16.287], [10.006, 6.785, 16.285], [7.342, 5.879, 16.335], [11.735, 10.262, 16.335], [9.149, 9.421, 16.377], [6.501, 8.465, 16.378], [11.734, 5.877, 18.511], [9.101, 4.999, 18.511], [6.467, 4.121, 18.511], [12.612, 3.243, 18.511], [10.856, 8.51, 18.511], [8.223, 7.633, 18.511], [5.589, 6.755, 18.511], [9.979, 2.366, 18.511], [7.345, 10.266, 18.511], [13.49, 9.388, 18.511], [13.49, 4.999, 20.549], [10.856, 4.121, 20.549], [8.223, 3.243, 20.549], [5.589, 2.366, 20.549], [12.612, 7.633, 20.549], [9.979, 6.755, 20.549], [7.345, 5.877, 20.549], [11.734, 10.266, 20.549], [9.101, 9.388, 20.549], [6.467, 8.51, 20.549]]}, "run_times": ["search of a film's placings with PET-MAD (112 atoms): 54 s on 16 vCPUs (AMD EPYC).", "r²SCAN+rVV10 relaxation of a slab, 5 runs (40 to 112 atoms): 25 to 271 s each on 16 vCPUs (AMD EPYC, Intel Xeon)."]}